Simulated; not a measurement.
{"formula": "C6H12N2O8S2", "space_group": "P-1", "property": "band gap", "method": {"name": "HSE06, without phonons or spin–orbit coupling, but for the values that name the coupling", "program": "dft", "known_error": "In our tests on crystals of molecules or rare-gas atoms, HSE06's gap was 2 to 4.6 eV narrower than our G₀W₀'s and 3.8 narrower than one measured band gap, though 0.3 above one edge of absorption."}, "notes": ["Coordinates of k are in the reciprocal axes of the conventional cell."], "values": {"band_gap_eV": 5.47, "gap_type": "direct", "valence_top_at": "zone-boundary point k = (0.5, 0.5, 0.5)", "conduction_bottom_at": "zone-boundary point k = (0.5, 0.5, 0.5)", "least_direct_gap_eV": 5.47, "band_gap_with_spin_orbit_eV": 5.47}, "structure": {"cell": {"a": 7.103, "b": 8.805, "c": 10.236, "alpha": 64.92, "beta": 86.34, "gamma": 76.13}, "sites": [["C", "2i", 0.2185, 0.153, 0.3046], ["C", "2i", 0.2174, 0.0087, 0.2825], ["C", "2i", 0.2458, 0.1437, 0.4407], ["C", "2i", 0.2436, 0.8519, 0.4026], ["C", "2i", 0.2719, 0.9846, 0.5586], ["C", "2i", 0.2706, 0.8372, 0.5406], ["H", "2i", 0.1026, 0.3249, 0.1018], ["H", "2i", 0.0932, 0.7163, 0.3461], ["H", "2i", 0.1314, 0.4179, 0.2086], ["H", "2i", 0.1957, 0.0178, 0.1754], ["H", "2i", 0.1962, 1.0152, 0.906], ["H", "2i", 0.248, 0.2581, 0.4552], ["H", "2i", 0.2712, 0.5879, 0.474], ["H", "2i", 0.2958, 0.9747, 0.6653], ["H", "2i", 0.2907, 0.7133, 0.6331], ["H", "2i", 0.3273, 0.3337, 0.1361], ["H", "2i", 0.322, 0.6856, 0.3018], ["H", "2i", 0.4074, 0.3596, 0.8623], ["O", "2i", 0.0247, 0.4977, 0.6747], ["O", "2i", 0.1082, 0.6861, 0.9853], ["O", "2i", 0.1429, 0.1911, 0.7572], ["O", "2i", 0.2282, 0.916, 0.0033], ["O", "2i", 0.2704, 0.3395, 0.8717], ["O", "2i", 0.3543, 0.3842, 0.6263], ["O", "2i", 0.3826, 0.623, 0.143], ["O", "2i", 0.416, 0.7442, 0.8825], ["N", "2i", 0.1936, 0.3187, 0.1794], ["N", "2i", 0.2327, 0.7012, 0.3809], ["S", "2i", 0.1957, 0.3547, 0.7254], ["S", "2i", 0.2848, 0.7342, 0.999]], "relaxed_in": "r²SCAN+rVV10", "starting_structure": "a measured one from the Crystallography Open Database"}, "ground_state": {"method": "r²SCAN+rVV10", "program": "dft", "energy_above_hull_meV_per_atom": 134, "band_gap_eV": 4.67, "magnetic_order": "none"}, "notes_on_the_results": {"notes": ["Spin–orbit coupling doesn't change the gap in r²SCAN on this structure, and so is taken not to change HSE06's."]}, "run_times": {"this_property": ["HSE06 single point with band energies (60 atoms, 12 k-points, bands at 6 k-points): 32 s on 16 vCPUs (AMD EPYC).", "r²SCAN single point, 2 runs (60 atoms): 10 s (24 k-points) and 14 s (80 k-points) on 16 vCPUs (AMD EPYC).", "r²SCAN single point with band energies, 2 runs (60 atoms, 24 k-points): 13 s (bands at 24 k-points) and 23 s (bands at 93 k-points) on 16 vCPUs (AMD EPYC).", "r²SCAN+SOC single point with band energies (60 atoms, 24 k-points, with a search for the band edges over many further k-points): 53 s on 16 vCPUs (Intel Xeon).", "Together these used 39 vCPU-minutes.", "Of these, the runs added for a study of the band edges with spin–orbit coupling (methods run: r²SCAN, r²SCAN+SOC) used 30 vCPU-minutes.", "A calculation may also rest on runs that weren't added for it."]}}